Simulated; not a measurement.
{"formula": "Pt3Al", "space_group": "I4/mcm", "property": "lattice thermal conductivity", "of": {"temperature_K": 300}, "method": {"name": "harmonic phonons by finite displacements in r²SCAN", "program": "Our DFT code for the forces and phonopy 4.13 for the interpolation, with our own scripts for the force constants and sums", "known_error": "In our tests of r²SCAN, 11 of 136 crystals with a measured structure had an imaginary mode, and in 7 crystals whose lowest mode was at 20i to 73i cm⁻¹, VASP's lay within 9 cm⁻¹ of it."}, "notes": ["The electrons are smeared by 0.15 eV, which weakens any anomaly that comes from the Fermi surface.", "In a metal an imaginary mode can depend on the functional: in our test on a compound without moments, one of about 70i cm⁻¹ in r²SCAN was a real 75 in PBEsol.", "The k-points can move a metal's low modes far: in our tests a denser mesh raised one by half in one metal, and made a large imaginary one real in another.", "Wavevectors q are in the reciprocal axes of the conventional cell.", "The values leave out spin–orbit coupling."], "values": {"conductivity_W_per_m_K": null}, "structure": {"cell": {"a": 5.469, "c": 7.894}, "sites": [["Pt", "4a", 0, 0, 0.25], ["Pt", "8h", 0.209, 0.709, 0], ["Al", "4b", 0, 0.5, 0.25]], "relaxed_in": "r²SCAN", "starting_structure": "a calculated one from the Materials Project"}, "ground_state": {"method": "r²SCAN", "program": "our DFT code", "energy_above_hull_meV_per_atom": 0, "magnetic_order": "none"}, "notes_on_the_results": {"notes": ["No conductivity was calculated, since the Boltzmann equation needs every phonon to be real.", "There are imaginary modes at 1 of the 4 wavevectors that were calculated. The lowest calculated mode is 38i cm⁻¹ at the zone-boundary point q = (0, 0, 1). It has 97% of its kinetic energy on Pt, and moves the atoms mostly perpendicular to c. Pt moves furthest. So the crystal, as calculated, would distort at 0 K, unless zero-point motion prevents it. Heat can make such a structure stable, which harmonic phonons can't show."]}, "run_times": {"this_property": ["Our DFT code, r²SCAN single point (8 atoms, 10×10×10 k-mesh): 13 s on 4 vCPUs (AMD EPYC).", "Our DFT code, r²SCAN single point, 19 runs: from 16 s (8 atoms, 10×10×10 k-mesh) to 2.1 min (16 atoms, 500 k-points) on 16 vCPUs, summing to 20 min.", "phonopy, phonon spectrum and thermal properties from given force constants (8 atoms): 2 s on 4 vCPUs (AMD EPYC).", "phonopy, phonon density of states from given force constants (8 atoms): 1 s on 4 vCPUs (AMD EPYC).", "Together these used 5.3 vCPU-hours."]}}